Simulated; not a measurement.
{"formula": "Pb2ZrTiO6", "space_group": "I4mm", "property": "band gap's change with temperature", "method": {"name": "the non-adiabatic theory of Allen, Heine and Cardona, with r²SCAN's electrons and harmonic phonons from displaced atoms in a supercell", "program": "VASP 6.6.1, with our DFT code for the Born charges and the electronic permittivity; UPET 0.3.1 for the learned potentials; phonopy 4.13.0 to test the phonons; and our own scripts for the force constants, the longest polar waves and Fröhlich's estimate", "known_error": "In our tests on tetrahedral group IV, III–V and II–VI semiconductors, 12 slopes near 300 K were typically 12% off measurement, mostly too gentle, and 15 zero-point shifts 40% off (most against the values in Miglio et al., arXiv:2011.12765), mostly too large in size, but other crystals may err far more: in LiH the method missed nearly all of the gap's measured fall from 0 to 300 K."}, "notes": ["Each shift, and each change of the cell, is from the static crystal, whose atoms are at rest. A band edge's shift is positive upward in energy. The edges' wave vectors are the ground state's, and a real or warm crystal may order its valleys otherwise. Excitons, spin–orbit coupling and the phonons' anharmonicity are left out.", "The phonons were calculated in one supercell, of 160 atoms and with one wave vector for its electrons, and interpolated to a mesh of 16×16×16, with a correction for longer polar waves.", "A broadening of the levels by 20 meV leaves the polar phonons' part of the slope unsure by about 20%, and usually too steep.", "The interpolation has the atoms' dipoles but not their quadrupoles, which overstates the piezoelectric coupling to sound, and can steepen the gap's fall by a few hundredths of a meV/K.", "With Pb, spin–orbit coupling can change an edge and its shift.", "The real gap of some compounds of divalent Pb widens with warming. If this is such a crystal, even the slope's sign may be wrong. After our tests, and with our DFT code, this method gave PbTe +0.03 meV/K in all and −0.08 at a fixed lattice, against a measured +0.3 to +0.5 (quoted in arXiv:1809.02643).", "Fröhlich's binding, αħω, is what the field of the polar phonons alone would give a carrier at its band edge, and is only for comparison. Its mass is the square of the mean of √m over directions and over the edge's bands, a polar phonon's energy from the edge.", "A band edge's k is in the reciprocal vectors of the cell that is given.", "The remaining notes are on the crystal's structure and ground state.", "The gap in r²SCAN is typically 20 to 30% too narrow, by our tests."], "caution": "Some of these results are doubtful; see the notes after them.", "values": {"slope_at_300_K_meV_per_K": null, "zero_point_shift_meV": null, "shift_at_300_K_meV": null, "change_from_0_to_300_K_meV": null, "band_gap_at_300_K_in_r²SCAN_eV": null, "by_vibrations_at_a_fixed_lattice": {"slope_at_300_K_meV_per_K": -0.35, "zero_point_shift_meV": -291, "shift_at_300_K_meV": -347}, "valence_edge_at_a_fixed_lattice": {"at": "the zone-boundary point k = (0.5, 0.5, 0)", "slope_at_300_K_meV_per_K": 0.34, "zero_point_shift_meV": 134, "shift_at_300_K_meV": 200}, "conduction_edge_at_a_fixed_lattice": {"at": "Γ", "slope_at_300_K_meV_per_K": -0.01, "zero_point_shift_meV": -157, "shift_at_300_K_meV": -147}, "frohlich_coupling": {"hole": 2.3, "electron": 3.5}, "frohlich_binding_meV": {"hole": 112, "electron": 164}, "frohlich_mass_m_e": {"hole": 0.58, "electron": 1.3}, "mean_electronic_permittivity": 6.0, "mean_static_permittivity": null, "mean_polar_phonon_meV": 50, "mean_phonon_meV": 36, "rms_displacement_along_one_axis_pm": {"O": {"0 K": 6.3, "300 K": 10.6}, "Ti": {"0 K": 3.8, "300 K": 7.0}, "Zr": {"0 K": 3.3, "300 K": 6.8}, "Pb": {"0 K": 4.1, "300 K": 13.3}}}, "measured": ["Measured on PbZr0.5Ti0.5O3 (perovskite, P4mm): electronic permittivity 5.64 (film, spectroscopic ellipsometry)."], "structure": {"cell": {"a": 5.679, "c": 8.428}, "sites": [["Pb", "4b", 0, 0.5, 0], ["Zr", "2a", 0, 0, 0.2235], ["Ti", "2a", 0, 0, 0.7208], ["O", "2a", 0, 0, 0.4527], ["O", "2a", 0, 0, 0.9351], ["O", "8c", 0.2427, 0.2427, 0.6829]], "relaxed_in": "r²SCAN", "starting_structure": "an ordered model of a disordered alloy, made by putting other elements into a structure from the Materials Project or the Crystallography Open Database and relaxing it with the learned potential PET-OMat"}, "ground_state": {"method": "r²SCAN", "program": "our DFT code", "energy_above_hull_meV_per_atom": 31, "band_gap_eV": 2.61, "band_gap_with_spin_orbit_eV": 2.55, "magnetic_order": "none"}, "notes_on_the_results": {"notes": ["The crystal distorts, or has imaginary modes at rest or under a slight strain, in the learned potential PET-OMAD, which relaxes the structure in place of DFT.", "The thermal expansion is left out, since in the learned potential PET-MAD, which relaxes the structure in place of DFT, the crystal's phonons, averaged over its pulls and pushes, have an imaginary mode of 29i cm⁻¹.", "It may be unstable, or turn so under a slight strain, but a potential can also invent such a mode.", "Without the expansion there are no totals, and the values at a fixed lattice aren't those of a real crystal.", "Halving that mesh moves the shifts at 0 and 300 K by 21 and 7 meV, and the slope by 0.02 meV/K.", "In a first supercell, of 80 atoms, a phonon branch came out imaginary or nearly so between the calculated wave vectors, so the run was repeated in one of 160 atoms, whose result this is.", "In the first supercell the gap's shifts at a fixed lattice, at 0 and 300 K, were −290 and −359 meV, with a slope of −0.390 meV/K, and may be far off.", "In VASP's runs for the vibrations, the gap between the wave vectors of the ground state's edges is 2.62 eV before any shift.", "The static permittivity comes out at about 1,500, but a soft vibration makes it too large to be sure of, so it isn't among the values.", "The remaining notes are on the crystal's structure and ground state.", "Another structure of this formula, one from the Materials Project in space group P4mm, lies 10 meV per atom below the crystal."]}, "run_times": {"this_property": ["Our DFT code, r²SCAN single point (10 atoms, 75 k-points): 4 s on 4 vCPUs (AMD EPYC).", "Our DFT code, r²SCAN DFPT permittivity and Born charges with their ground state (10 atoms, 75 k-points, 75-point k-mesh for the density and further k-points of its own for the field's response): 12 s on 4 vCPUs (AMD EPYC).", "The learned potential PET-OMAD, relaxation, and quasi-harmonic phonons in supercells (10-atom unit cell): 47 s on 4 vCPUs (AMD EPYC).", "The learned potential PET-MAD, relaxation, and quasi-harmonic phonons in supercells (10-atom unit cell): 89 s on 4 vCPUs (AMD EPYC)."]}}